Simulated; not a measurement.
{"property": "how strain changes a point defect's energies", "host": "orthorhombic NiSi", "formula": "NiSi", "defect": "Si on a site of Ni", "symbol": "Si_Ni", "method": "Plane-wave PAW DFT, in a supercell of 96 sites with 4×4×4 k-points, Methfessel–Paxton smearing of 0.2 eV and the defect's own symmetry, at 0 K and without vibrations, dispersion or spin–orbit coupling. It started on that site and was rattled and relaxed, and no other site was searched. PBEsol relaxed the atoms to 0.005 eV/Å without strain, and to 0.01 at each strain of the series. r²SCAN and RPBE each moved the atoms again, without strain. Each method has its own lattice and elastic constants, and its cutoff's middle is 390 eV in PBEsol, 570 eV in r²SCAN and 390 eV in RPBE. Each relaxed cell was searched for lower electronic states of that symmetry. A strained one starts from the unstrained structure and magnetic order, so another form may come lower under strain. Dipoles come from the stress less the perfect supercell's, averaged over the defect's own symmetry.", "known_error": "On about 4×4×4 k-points the main method (PBEsol, or RPBE in Fe, Co and Ni) missed 63 measured volumes of solutes and vacancies in elemental metals by just over 25% of their mean size on average, with every clear sign right, which narrowly fails a mark that was set beforehand. It was worst in iron and for both vacancies that were checked, whose contractions came out about twice the measured ones. No compound was checked. The series' departures from straight lines depend on the k-mesh, and are unsure.", "definitions": "Strain and stress are positive in tension. The conventional cell's a lies along x and its b in the plane of x and y, and tensors are listed as xx, yy, zz, yz, xz and xy. The elastic dipole is minus the formation energy's slope in the strain, with the atoms' chemical potentials fixed. The relaxation volume is that energy's slope in the pressure, where 1 Å³ is 6.24 meV/GPa. It's the crystal's change of volume at a fixed number of sites. An atom's listed neighbours are only its nearest, and may leave out bonds that are over about a tenth longer. Under biaxial strain the crystal is a film on the named plane with a free face, and under uniaxial stress a bar along the named direction with free sides, both by linear elasticity.", "notes": ["In this host the slopes under biaxial strain or uniaxial stress depend on the k-mesh, and are rough. In four repeats on a finer k-mesh in this host, a slope under biaxial strain or uniaxial stress moved by 12 to 43% of its record's largest."], "host_crystal": {"space_group": "Pnma", "a_b_c_Å": {"PBEsol": [5.099, 3.359, 5.511], "r²SCAN": [5.111, 3.345, 5.568], "RPBE": [5.213, 3.378, 5.667]}, "volume_per_atom_Å3": {"PBEsol": 11.8, "r²SCAN": 11.9, "RPBE": 12.48}, "bulk_modulus_GPa": {"PBEsol": 182, "r²SCAN": 179, "RPBE": 156}, "elastic_constants_in_PBEsol_GPa": {"C11": 294, "C12": 178, "C13": 100, "C22": 244, "C23": 165, "C33": 246, "C44": 119, "C55": 142, "C66": 141}}, "structure_in_PBEsol": {"point_group_within_0.04_Å": "m", "in_words": "One Si has 6 Si at 2.40 to 2.52 Å and 4 Ni at 2.53 to 2.64 Å, and lies on a site of Ni, which in the perfect crystal has 6 neighbours at a mean 2.33 Å.", "nearest_atoms_Å": ["Si 0.00 0.00 0.00", "Si -1.78 0.00 -1.61", "Si -0.96 -1.76 1.31", "Si -0.96 1.76 1.31", "Si 0.89 0.00 2.35", "Ni 2.44 0.00 0.64", "Si 1.66 1.79 -0.61", "Si 1.66 -1.79 -0.61", "Ni -2.52 0.00 0.65", "Ni -0.09 1.66 -2.06", "Ni -0.09 -1.66 -2.06"]}, "Bader_charges_and_volumes_in_PBEsol": "Si +0.15 e and 12.7 Å³; the perfect host's Ni -0.57 e and 12.2 Å³; the perfect host's Si +0.57 e and 11.4 Å³", "elastic_dipole_eV": {"PBEsol": [5.8, 10.5, 4.4, 0.0, -1.2, 0.0], "r²SCAN": [4.8, 11.0, 5.2, 0.0, -1.2, 0.0], "RPBE": [4.5, 9.7, 4.4, 0.0, -1.0, 0.0]}, "relaxation_volume_Å3": {"PBEsol": 5.1, "r²SCAN": 5.7, "RPBE": 5.8}, "slopes_of_the_formation_energy": {"meV_per_%_of_biaxial_strain": {"(0 0 1)": {"PBEsol": -116, "r²SCAN": -107, "RPBE": -98}}, "meV_per_%_of_strain_under_uniaxial_stress": {"[1 0 0]": {"PBEsol": 23, "r²SCAN": 32, "RPBE": 32}}}, "agreement_of_the_methods": "Each of the defect's volumes and slopes has 3 methods. Of the 3 that aren't close to zero, they agree on every sign, and their range is a median 15% of the largest size.", "series_in_PBEsol": {"hydrostatic_pressure": {"volume_change_%": [-1.5, 0.0, 1.5], "pressure_GPa": [2.82, 0.0, -2.63], "defect": {"change_in_formation_energy_meV": [87, 0, -87], "mean_distance_from_Si_to_its_6_nearest_Si_Å": [2.447, 2.459, 2.47]}}, "biaxial_strain_on_(0 0 1)": {"strain_%": [-2.0, -1.0, 0.0, 1.0, 2.0], "stress_GPa": [-6.68, -3.2, 0.0, 2.91, 5.59], "volume_change_per_unit_strain": 0.92, "defect": {"change_in_formation_energy_meV": [154, 99, 0, -122, -234], "mean_distance_from_Si_to_its_6_nearest_Si_Å": [2.424, 2.442, 2.459, 2.474, 2.488]}}, "uniaxial_stress_along_[1 0 0]": {"strain_%": [-1.0, 0.0, 1.0], "stress_GPa": [-1.74, 0.0, 1.46], "volume_change_per_unit_strain": 0.32, "defect": {"change_in_formation_energy_meV": [-26, 0, 17], "mean_distance_from_Si_to_its_6_nearest_Si_Å": [2.455, 2.459, 2.463]}}}, "run_times": ["PBEsol relaxation, in the DFT code (96 atoms): 12 s on 32 vCPUs (AMD EPYC).", "PBEsol relaxation and search for lower states of the perfect supercell, in the DFT code (96 atoms): 40 s on 32 vCPUs (AMD EPYC).", "PBEsol relaxation and search for lower states, in the DFT code (96 atoms): 120 s on 32 vCPUs (AMD EPYC).", "PBEsol relaxations and searches for lower states under strain of the perfect supercell, in the DFT code, 3 runs (96 atoms): 86 to 167 s each on 32 vCPUs (AMD EPYC).", "PBEsol relaxations and searches for lower states under strain, in the DFT code, 3 runs (96 atoms): 240 to 457 s each on 32 vCPUs (AMD EPYC).", "r²SCAN relaxation and search for lower states of the perfect supercell, in the DFT code (96 atoms): 93 s on 32 vCPUs (AMD EPYC).", "r²SCAN relaxation and search for lower states, in the DFT code (96 atoms): 279 s on 32 vCPUs (AMD EPYC).", "RPBE relaxation and search for lower states of the perfect supercell, in the DFT code (96 atoms): 44 s on 32 vCPUs (AMD EPYC).", "RPBE relaxation and search for lower states, in the DFT code (96 atoms): 118 s on 32 vCPUs (AMD EPYC)."]}